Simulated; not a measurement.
{"series": "Ions by the loss of Br from GeHBrₙ, in the gas", "what_changes": "the number of Br ligands, n", "about": "These values are gathered from the members' own records, and the series may have further members that aren't given here. A pair of members is compared in the methods that have both. The methods disagree on it if two put it in opposite orders, each by more than any stated margin, and it's otherwise too close to tell if one is within that margin. Signs are counted likewise. A percentage is null where the mean size is within the margin. Agreement between methods doesn't show that they're right.", "quantities": [{"quantity": "the threshold at 0 K of dissociative attachment, with the electron on what is lost, in eV", "methods_and_checks": ["A threshold is the least energy that an electron has to bring for the parts at rest, with no barrier or resonance calculated, and a negative one means that the step gives out energy. Single points in PySCF, in a triple-zeta basis with diffuse functions (quadruple zeta for CCSD(T)), on ωB97X-D3(BJ) structures, with a shared spin–orbit shift and, unless the value is vertical, zero-point energy. A member may never have been made. Each ion has the lowest form that any start reached. Other isomers weren't searched for, and may lie lower. Thresholds of attachment aren't checked against measurements."], "members": [{"member": "e⁻ + GeHBr → GeH + Br⁻", "ωB97M-V": 0.14, "PBE0-D3(BJ)": 0.24, "r²SCAN-D4": 0.21, "B2GP-PLYP-D3(BJ)": 0.22, "CCSD(T)": 0.13}, {"member": "e⁻ + GeHBr2 → GeHBr + Br⁻", "ωB97M-V": -1.33, "PBE0-D3(BJ)": -1.1, "r²SCAN-D4": -1.05, "B2GP-PLYP-D3(BJ)": -1.19, "CCSD(T)": -1.31}, {"member": "e⁻ + GeHBr3 → GeHBr2 + Br⁻", "ωB97M-V": -0.04, "PBE0-D3(BJ)": -0.01, "r²SCAN-D4": -0.1, "B2GP-PLYP-D3(BJ)": 0.05, "CCSD(T)": 0.03}], "agreement": {"margin": 0.05, "all methods": {"on_each_member's_sign": {"agree": 2, "disagree": 0, "too_close_to_tell": 1}, "on_each_pair's_order": {"agree": 3, "disagree": 0}}, "PBE0-D3(BJ) against ωB97M-V": {"on_each_member's_sign": {"agree": 2, "disagree": 0, "too_close_to_tell": 1}, "on_each_pair's_order": {"agree": 3, "disagree": 0}, "mean_difference": 0.12, "mean_absolute_difference_as_percent_of_the_mean_size": 23.8, "mean_absolute_difference_in_changes_between_members_as_percent_of_their_mean_size": 13.6}, "r²SCAN-D4 against ωB97M-V": {"on_each_member's_sign": {"agree": 2, "disagree": 0, "too_close_to_tell": 1}, "on_each_pair's_order": {"agree": 3, "disagree": 0}, "mean_difference": 0.0967, "mean_absolute_difference_as_percent_of_the_mean_size": 27.2, "mean_absolute_difference_in_changes_between_members_as_percent_of_their_mean_size": 23.1}, "B2GP-PLYP-D3(BJ) against ωB97M-V": {"on_each_member's_sign": {"agree": 2, "disagree": 0, "too_close_to_tell": 1}, "on_each_pair's_order": {"agree": 3, "disagree": 0}, "mean_difference": 0.103, "mean_absolute_difference_as_percent_of_the_mean_size": 20.5, "mean_absolute_difference_in_changes_between_members_as_percent_of_their_mean_size": 4.1}, "CCSD(T) against ωB97M-V": {"on_each_member's_sign": {"agree": 2, "disagree": 0, "too_close_to_tell": 1}, "on_each_pair's_order": {"agree": 3, "disagree": 0}, "mean_difference": 0.0267, "mean_absolute_difference_as_percent_of_the_mean_size": 6.6, "mean_absolute_difference_in_changes_between_members_as_percent_of_their_mean_size": 5.4}}}, {"quantity": "the threshold at 0 K of dissociative ionisation, in eV", "methods_and_checks": ["A threshold is the least energy that an electron has to bring for the parts at rest, with no barrier or resonance calculated, and a negative one means that the step gives out energy. Single points in PySCF, in a triple-zeta basis with diffuse functions (quadruple zeta for CCSD(T)), on ωB97X-D3(BJ) structures, with a shared spin–orbit shift and, unless the value is vertical, zero-point energy. A member may never have been made. Each ion has the lowest form that any start reached. Other isomers weren't searched for, and may lie lower. The check that follows covers only the members that are marked as within it. On 16 measured thresholds of dissociative ionisation (of halomethanes, three hydrides and three carbonyls), ωB97M-V is off by a mean of 0.25 eV (2.1%), which passes the limit of 3% that was set beforehand, as do its trends."], "members": [{"member": "e⁻ + GeHBr → GeH⁺ + Br + 2 e⁻", "ωB97M-V": 11.05, "PBE0-D3(BJ)": 11.34, "r²SCAN-D4": 11.53, "B2GP-PLYP-D3(BJ)": 11.18, "CCSD(T)": 11.16}, {"member": "e⁻ + GeHBr2 → GeHBr⁺ + Br + 2 e⁻", "ωB97M-V": 11.1, "PBE0-D3(BJ)": 11.26, "r²SCAN-D4": 11.34, "B2GP-PLYP-D3(BJ)": 11.17, "CCSD(T)": 11.2}, {"member": "e⁻ + GeHBr3 → GeHBr2⁺ + Br + 2 e⁻", "ωB97M-V": 11.13, "PBE0-D3(BJ)": 11.22, "r²SCAN-D4": 11.26, "B2GP-PLYP-D3(BJ)": 11.17, "CCSD(T)": 11.19}], "agreement": {"margin": 0.05, "all methods": {"on_each_member's_sign": {"agree": 3, "disagree": 0}, "on_each_pair's_order": {"agree": 0, "disagree": 1, "too_close_to_tell": 2}}, "PBE0-D3(BJ) against ωB97M-V": {"on_each_member's_sign": {"agree": 3, "disagree": 0}, "on_each_pair's_order": {"agree": 0, "disagree": 1, "too_close_to_tell": 2}, "mean_difference": 0.18, "mean_absolute_difference_as_percent_of_the_mean_size": 1.6, "mean_absolute_difference_in_changes_between_members_as_percent_of_their_mean_size": 250.0}, "r²SCAN-D4 against ωB97M-V": {"on_each_member's_sign": {"agree": 3, "disagree": 0}, "on_each_pair's_order": {"agree": 0, "disagree": 1, "too_close_to_tell": 2}, "mean_difference": 0.283, "mean_absolute_difference_as_percent_of_the_mean_size": 2.6, "mean_absolute_difference_in_changes_between_members_as_percent_of_their_mean_size": 437.5}, "B2GP-PLYP-D3(BJ) against ωB97M-V": {"on_each_member's_sign": {"agree": 3, "disagree": 0}, "on_each_pair's_order": {"agree": 0, "disagree": 0, "too_close_to_tell": 3}, "mean_difference": 0.08, "mean_absolute_difference_as_percent_of_the_mean_size": 0.7, "mean_absolute_difference_in_changes_between_members_as_percent_of_their_mean_size": 112.5}, "CCSD(T) against ωB97M-V": {"on_each_member's_sign": {"agree": 3, "disagree": 0}, "on_each_pair's_order": {"agree": 0, "disagree": 0, "too_close_to_tell": 3}, "mean_difference": 0.09, "mean_absolute_difference_as_percent_of_the_mean_size": 0.8, "mean_absolute_difference_in_changes_between_members_as_percent_of_their_mean_size": 62.5}}}, {"quantity": "the threshold at 0 K of dissociative attachment, with the electron on what remains, in eV", "methods_and_checks": ["A threshold is the least energy that an electron has to bring for the parts at rest, with no barrier or resonance calculated, and a negative one means that the step gives out energy. Single points in PySCF, in a triple-zeta basis with diffuse functions (quadruple zeta for CCSD(T)), on ωB97X-D3(BJ) structures, with a shared spin–orbit shift and, unless the value is vertical, zero-point energy. A member may never have been made. Each ion has the lowest form that any start reached. Other isomers weren't searched for, and may lie lower. Thresholds of attachment aren't checked against measurements."], "members": [{"member": "e⁻ + GeHBr → GeH⁻ + Br", "ωB97M-V": 2.31, "PBE0-D3(BJ)": 2.28, "r²SCAN-D4": 2.19, "B2GP-PLYP-D3(BJ)": 2.37, "CCSD(T)": 2.24}, {"member": "e⁻ + GeHBr2 → GeHBr⁻ + Br", "ωB97M-V": 0.54, "PBE0-D3(BJ)": 0.72, "r²SCAN-D4": 0.75, "B2GP-PLYP-D3(BJ)": 0.69, "CCSD(T)": 0.55}, {"member": "e⁻ + GeHBr3 → GeHBr2⁻ + Br", "ωB97M-V": 0.04, "PBE0-D3(BJ)": 0.22, "r²SCAN-D4": 0.23, "B2GP-PLYP-D3(BJ)": 0.21, "CCSD(T)": 0.14}], "agreement": {"margin": 0.05, "all methods": {"on_each_member's_sign": {"agree": 2, "disagree": 0, "too_close_to_tell": 1}, "on_each_pair's_order": {"agree": 3, "disagree": 0}}, "PBE0-D3(BJ) against ωB97M-V": {"on_each_member's_sign": {"agree": 2, "disagree": 0, "too_close_to_tell": 1}, "on_each_pair's_order": {"agree": 3, "disagree": 0}, "mean_difference": 0.11, "mean_absolute_difference_as_percent_of_the_mean_size": 13.5, "mean_absolute_difference_in_changes_between_members_as_percent_of_their_mean_size": 9.3}, "r²SCAN-D4 against ωB97M-V": {"on_each_member's_sign": {"agree": 2, "disagree": 0, "too_close_to_tell": 1}, "on_each_pair's_order": {"agree": 3, "disagree": 0}, "mean_difference": 0.0933, "mean_absolute_difference_as_percent_of_the_mean_size": 18.0, "mean_absolute_difference_in_changes_between_members_as_percent_of_their_mean_size": 14.5}, "B2GP-PLYP-D3(BJ) against ωB97M-V": {"on_each_member's_sign": {"agree": 2, "disagree": 0, "too_close_to_tell": 1}, "on_each_pair's_order": {"agree": 3, "disagree": 0}, "mean_difference": 0.127, "mean_absolute_difference_as_percent_of_the_mean_size": 13.1, "mean_absolute_difference_in_changes_between_members_as_percent_of_their_mean_size": 4.8}, "CCSD(T) against ωB97M-V": {"on_each_member's_sign": {"agree": 2, "disagree": 0, "too_close_to_tell": 1}, "on_each_pair's_order": {"agree": 3, "disagree": 0}, "mean_difference": 0.0133, "mean_absolute_difference_as_percent_of_the_mean_size": 6.2, "mean_absolute_difference_in_changes_between_members_as_percent_of_their_mean_size": 7.5}}}]}